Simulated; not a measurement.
{"fragment": "CHCHCHCC", "formula": "C5H3", "covered_by": "Si*, 20 in the cell, or 19.1 a nm²", "face": "δ-Ni₂Si(100)", "about": "Part of a network of reactions for the thermal atomic layer deposition of Ni2Si on itself. The slab was cut from the crystal at rev-vdW-DF2's lattice (a = 5.016, b = 3.715, c = 7.040 Å), and is 6.9 Å thick, with its lowest 44% of atoms held and Ni outermost. In rev-vdW-DF2 it had the lowest surface energy, by only 1 to 3%, of 57 endings of 9 low-index faces that aren't polar, each in its smallest cell, at chemical potentials midway between those of the film's equilibria with its two neighbouring solids. In rev-vdW-DF2's tests of this slab with Cl, CO and an adatom, a finer k-mesh than the energies' moved an energy of adsorption by up to 0.007 eV (0.5%), a wider cell (where the site was the same) by 0.009 eV (0.7%), and more held layers by 0.07 eV (5.0%), where the percentages are of those energies' mean size. The film is taken to be this form of the crystal, though it may grow in another, or be amorphous.", "method": "Plane-wave PAW DFT in our DFT code. rev-vdW-DF2 made the structures and vibrations, from starts that learned potentials proposed, and r²SCAN+rVV10, optB88-vdW and RPBE are single points on those structures. optB88-vdW is close kin to rev-vdW-DF2, so their agreement shows little. RPBE has no dispersion, so it binds large fragments too weakly, to the slab and to each other. A star marks what is adsorbed. Energies are electronic, with no zero-point energy unless they say so. PET-MAD ran with D3 dispersion. The slab is Ni48Si24, with its lowest 32 atoms held, in a cell of 1.05 nm² by 25 Å, with a dipole correction. Its k-mesh is 2×2 shifted for structures and 3×3 for energies, which are extrapolated from a Gaussian smearing of 0.2 eV. Each energy had a search for lower electronic states. rev-vdW-DF2's also tested for a magnet, and the other methods have spin only where it found one. In a bond or a structure the slab's atoms are marked (s) and the layer's (l), and z is from the slab's highest atom under the layer alone. Atoms count as bonded within 1.22 times the sum of their covalent radii plus 0.1 Å, and hollows of different stacking aren't told apart. Wavenumbers are with the slab held still, so by the reduced mass the stretch of a bond to one of its atoms is too low, by up to about half where that atom is much the lighter. The layer is held still too, so the stretch of a heavy atom's bond to one of its light atoms can be several times too low. The layer serves as the surface. Its atoms stay near their places in the lowest arrangement found in which all touch the slab, and none of the slab's moves by over about 1.8 Å. Each energy is taken against that layer alone. Whatever the equation names is added to the whole layer. Whether such a layer would form, or last at a process's temperature, isn't tested here.", "the_layer_alone_in_rev-vdW-DF2": {"copies_by_their_bonds": {"Si to 1 Ni": 7, "Si to 2 Ni": 4, "Si to 3 Ni and 2 Si": 3, "Si to 2 Ni and 1 Si": 2, "Si to 3 Ni and 3 Si": 2, "Si to 3 Ni": 1, "Si to 3 Ni and 1 Si": 1}, "contacts_of_bonding_length_between_copies": {"Si–Si": 38}, "it_rebuilds_the_face": "It moves atoms of the slab by up to about 1.0 Å."}, "known_errors": ["Against 9 binding energies of H, O and small molecules on Ru, Rh and Ir, derived from measurements, the mean absolute error was 0.33 eV (29% of the mean size) in rev-vdW-DF2, 0.49 (43%) in r²SCAN+rVV10, 0.33 (29%) in optB88-vdW and 0.29 (25%) in RPBE. In rev-vdW-DF2, all of them were too strong. RPBE's error is mostly that of NH₃ and two alkanes, which it binds too weakly or not at all. In rev-vdW-DF2, 7 differences between them of over 0.2 eV (0.61 on average) were 25% off, and 100% had the right sign. So rev-vdW-DF2 missed our pass mark (0.2 eV and 25%, with differences under 50% off and 85% right in sign). Trends between faces are barely tested. No measured case had a halogen, a precursor or a large ligand, or was on Mo or a compound.", "That check is of clean faces. Among spectators only two values were checked, water's binding among O on Ru and CO's barrier to burning among O on Rh (with 0.44 of a layer, against the measured 0.5), and the mean absolute error was 0.18 eV (20% of the mean size) in rev-vdW-DF2, 0.33 (37%) in r²SCAN+rVV10, 0.18 (21%) in optB88-vdW and 0.27 (30%) in RPBE. These are too few for a pass.", "A lower arrangement may exist. A fragment that is no step's reactant has seldom had such a start.", "Of 161 random states and tops on covered faces, a search twice as long from another seed found one lower by over 0.1 eV for 29 (18%), by 1.12 eV at most, and only a higher one for 25. It found one for 1 of the 2 that had none.", "In 14 random cases with no spin in the narrower cells, VASP's r²SCAN+rVV10 gave the saddles' heights over their two ends within 0.008 eV of this program's on average (1.0% of their mean size), and 0.04 eV at worst."], "search": "The learned potential PET-MAD relaxed 112 starts, and then 96 changes to the lowest. Another learned potential relaxed the lowest again, with more starts. DFT relaxed 5 of the proposed structures.", "reaction": "5 CH4(g) → CHCHCHCC* + 8.5 H2(g)", "its_energy_eV": {"covered": {"r²SCAN+rVV10": 7.21, "optB88-vdW": 6.09, "RPBE": 8.14, "signs": "agree"}, "clean": {"rev-vdW-DF2": 6.67, "r²SCAN+rVV10": 7.15, "optB88-vdW": 6.76, "RPBE": 8.32}}, "rise_from_the_clean_face_eV": {"r²SCAN+rVV10": 0.06, "optB88-vdW": -0.67, "RPBE": -0.18, "signs": "differ"}, "in_rev-vdW-DF2": {"bonded": "C to 3 Si; C to 2 Si (×2)", "bonded_on_the_clean_face": "C to 2 Ni and 1 Si; C to 1 Ni (×3); C to 1 Ni and 1 Si", "bonds_to_the_slab_Å": {"C1–Si(l)": [1.85, 1.91, 1.98], "C2–Si(l)": [1.95, 2.02], "C7–Si(l)": [1.93, 1.96]}, "own_bonds_Å": {"C1–C2": 1.57, "C2–C3": 1.51, "C3–H4": 1.09, "C3–C5": 1.36, "C5–H6": 1.09, "C5–C7": 1.49, "C7–H8": 1.1}, "bader_charge_e": -4.12, "bader_charges_e": {"C1": -1.87, "C2": -1.08, "C3": -0.07, "H4": 0.04, "C5": -0.04, "H6": 0.04, "C7": -1.18, "H8": 0.04}, "work_function_eV": {"the_layer_alone": 4.57, "with_it": 4.3}, "wavenumbers_cm-1": "174 207 307 347 422 462 539 603 636 702 754 778 826 866 904 976 999 1114 1172 1308 1512 2988 3047 3065", "structure_Å": "C1 0.00 0.00 1.77; C2 0.90 -0.54 2.94; C3 0.37 0.03 4.23; H4 0.66 1.03 4.57; C5 -0.60 -0.69 4.84; H6 -1.11 -0.31 5.73; C7 -0.91 -2.06 4.34; H8 -1.25 -2.75 5.12; Si(l) 1.12 1.27 0.88; Si(l) -1.73 0.75 2.35; Si(l) -0.90 -1.26 0.75; Si(l) 2.72 -0.17 2.34; Si(l) 0.77 -2.50 3.41; Si(l) -2.01 -2.36 2.78"}, "doubts": ["Some of these results are doubtful; see the notes after them."], "notes_on_the_results": {"doubts": ["CHCHCHCC* moves an atom of the slab or the layer by 1.51 Å, so it doesn't simply lie on the face as that was cut.", "In rev-vdW-DF2 2 of 5 starts of CHCHCHCC* didn't stay as they were. The lowest of those left the surface or changed its bonds, 0.27 eV below the given state, which may be short-lived."]}, "run_times": ["a search for a fragment's layers with the learned potential PET-MAD (97 atoms): 3,870 s on 16 vCPUs (AMD EPYC).", "anneals by molecular dynamics, and relaxations with a learned potential, and not DFT (92 atoms): 130 s on one shared H100.", "relaxations with a learned potential, and not DFT, 2 runs (92 to 100 atoms): 2 to 34 s each on one shared H100.", "rev-vdW-DF2 relaxation of a slab in our DFT code, 10 runs (92 to 100 atoms): 79 to 331 s each on 16 vCPUs (AMD EPYC, Intel Xeon).", "rev-vdW-DF2 single point on a slab in our DFT code, with a search for lower electronic states, 4 runs (92 to 100 atoms): 36 to 541 s each on 16 vCPUs (AMD EPYC, Intel Xeon).", "a search for a fragment's poses with the learned potential PET-MAD (100 atoms): 952 s on 16 vCPUs (AMD EPYC).", "r²SCAN+rVV10 single point on a slab in our DFT code, with a search for lower electronic states, 2 runs (92 to 100 atoms): 194 to 317 s each on 16 vCPUs (AMD EPYC, Intel Xeon).", "optB88-vdW single point on a slab in our DFT code, with a search for lower electronic states, 2 runs (92 to 100 atoms): 46 to 65 s each on 16 vCPUs (AMD EPYC, Intel Xeon).", "RPBE single point on a slab in our DFT code, with a search for lower electronic states, 2 runs (92 to 100 atoms): 60 to 63 s each on 16 vCPUs (AMD EPYC).", "rev-vdW-DF2 force constants of an adsorbate by finite differences in our DFT code, 2 runs (100 atoms): 574 to 1,096 s each on 16 vCPUs (AMD EPYC, Intel Xeon)."]}